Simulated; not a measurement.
{"formula": "CuAuO2", "space_group": "R-3m", "property": "magnetic ordering temperature, exchange couplings and magnons", "method": {"name": "r²SCAN linear response, with a classical Monte Carlo", "program": "The DFT code and UppASD 6.0.2"}, "notes": ["These values belong to the calculated collinear order, which may well not be the real one, and another order would have others.", "The spins are turned slightly, with all the electrons free to relax, and the energy is mapped on E = −Σ J e·e over pairs of unit vectors, so a positive J favours parallel spins.", "The model leaves out anisotropy, which can hold a collinear order against a small gain.", "The Curie–Weiss temperature is much rougher than an ordering temperature, and can have the wrong sign where couplings compete.", "A coupling's neighbours are the number of such pairs that an atom of its first site has, on average.", "The values leave out spin–orbit coupling.", "The remaining notes are on the crystal's structure and ground state.", "Without a U, r²SCAN can turn an insulating oxide or halide with moments into a metal.", "r²SCAN can give a metal moments that are too large, or that the real one lacks, and can choose the wrong order."], "caution": "Some of these results are doubtful; see the notes after them.", "structure": {"cell": {"a": 2.987, "c": 18.194}, "sites": [["Cu", "3a", 0, 0, 0], ["Au", "3b", 0, 0, 0.5], ["O", "6c", 0, 0, 0.3889]], "relaxed_in": "r²SCAN", "starting_structure": "a calculated one from the Alexandria database"}, "values": {"neel_temperature_K": null, "mean_field_temperature_K": null, "curie_weiss_temperature_K": 158, "model_keeps_the_order": false, "magnon_bandwidth_meV": null, "mean_spins_with_what_they_induce_μB": {"Cu": 1.68}, "chief_couplings": [{"pair": "Cu–Cu", "distance_Å": 2.99, "neighbours": 6, "spins": "33% opposed", "J_meV": 13.0}, {"pair": "Cu–Cu", "distance_Å": 5.17, "neighbours": 4, "spins": "half opposed", "J_meV": -0.9}, {"pair": "Cu–Cu", "distance_Å": 5.17, "neighbours": 2, "spins": "opposed", "J_meV": -0.5}, {"pair": "Cu–Cu", "distance_Å": 5.97, "neighbours": 6, "spins": "67% opposed", "J_meV": -4.8}, {"pair": "Cu–Cu", "distance_Å": 6.3, "neighbours": 1, "spins": "parallel", "J_meV": 3.1}, {"pair": "Cu–Cu", "distance_Å": 6.3, "neighbours": 5, "spins": "20% opposed", "J_meV": 2.1}, {"pair": "Cu–Cu", "distance_Å": 6.98, "neighbours": 6, "spins": "half opposed", "J_meV": {"from": -2.9, "to": -1.4}}, {"pair": "Cu–Cu", "distance_Å": 7.9, "neighbours": 12, "spins": "67% opposed", "J_meV": -0.4}]}, "ground_state": {"method": "r²SCAN", "program": "dft", "energy_above_hull_meV_per_atom": 0, "magnetic_order": "antiferromagnetic", "kind_of_order_is_decided_in_this_method": false}, "notes_on_the_results": {"notes": ["An oxide or a halide without a gap is often a false metal, whose couplings can be far from the real crystal's.", "In this calculation it is a metal. The moment on O (0.35 μB) counts as induced, and not as a spin. Induced moments are by Hirshfeld's partitioning.", "All of one atom's couplings add up to: Cu +47.1 meV. In such a sum each counts as positive where it favours this order. The model fades them out between 12 and 24 Å, and each sum is of the faded ones, though the chief couplings are given whole. In the model, parallel spins lie 3.5 meV per spin above this order, with the structure held.", "Cooled in UppASD, the model ends in a spiral or canted state, 4.6 meV per spin below this order. That gain is 16.2% of the cooled state's energy. In that state the Cu–Cu pairs at 2.99 Å that are opposed in this order have a mean cosine of +0.81, and the Cu–Cu pairs at 5.97 Å that are opposed in this order have a mean cosine of +0.31.", "In a classical Monte Carlo (UppASD) the cooled state orders at 79 K, against 221 K in mean field. Since that state isn't the collinear order that was calculated, neither of its temperatures is given as a value. Couplings from small turns may not hold so far from the calculated order, so they suggest only that turning some spins would lower it. In one direction its order has next to no stiffness, since its layers or chains are hardly coupled or since couplings cancel, and a lone layer or chain of such spins never quite orders. So the Monte Carlo's figure is only an estimate: the temperature at which the order spreads across the finite sample that was simulated, or across one of its layers. Whether and where the real crystal orders would depend on its anisotropy and on quantum fluctuations, which are left out.", "The response is on a k-mesh of 540 points, with a smearing of 0.1 eV.", "A metal's distant couplings converge slowly. In our test on 142 metals of up to 16 atoms, by the force theorem, a k-mesh 1.5 times as fine, with the couplings faded out by 36 Å, changed the mean-field temperature by a median 1%. It changed those stiffnesses and magnon speeds that we would give as values by a median 3%, and one in ten by over 14%, and it reversed the order's stability against small turns in 9 of the metals.", "The remaining notes are on the crystal's structure and ground state.", "The magnetic order is undecided, since the lowest states are too close to rank with confidence.", "A non-collinear magnetic order, of which none was calculated, is likely to be lower.", "In its magnetic order, a distortion strains the crystal by up to 0.2%, which is averaged out in the structure that is given."]}, "run_times": {"this_property": ["r²SCAN single point (16 atoms, 96 k-points, spin-polarised, light settings): 6 s on 16 vCPUs (AMD EPYC).", "r²SCAN single point with exchange couplings (16 atoms, 540 k-points, spin-polarised): 19 min on 16 vCPUs (Intel Xeon).", "UppASD, classical Heisenberg Monte Carlo temperature scan with the model's ground state (4 spins and 2,456 couplings per cell, supercells of some thousands of spins): 18 min on 4 vCPUs (Intel Xeon).", "Together these used 6.2 vCPU-hours."]}}